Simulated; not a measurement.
{"formula": "Cs7Co4Se8", "space_group": "C2/c", "property": "relaxed structure and formation energy", "method": {"name": "r²SCAN+rVV10", "program": "dft", "known_error": "On compounds with a large volume per atom in our tests, it missed measured formation enthalpies by 0.06 eV per atom and volumes by 1.7% on average. Its competing phases and elements may have used any of our builds. Put on one zero, their energies agreed within 0.13 meV per atom in nine of ten, but about one magnetic run in fifty ended in another state."}, "notes": ["A learned potential took the relaxation's first steps, and DFT finished it. No distortion of lower symmetry was looked for, except any that an order of spins or orbitals brings, so the crystal may be unstable against one.", "The hull is built from a list of measured and predicted phases of these elements, in the same method. Most of those were relaxed by a learned potential and then loosely by DFT, which in a few left the potential's cell as it was.", "In our tests the cohesive energies of 22 transition metals missed by 0.4 eV per atom on average, and a compound carries its elements' errors in proportion.", "A label such as Cs1 counts that element's sites, in the structure's order.", "Our list of phases has no other structure of this formula, so none was compared.", "r²SCAN's large moments can open a gap in a chalcogenide or pnictide of Fe, Co or Ni that is really a metal, as FeSe is, though a real gap may also be over twice as wide.", "r²SCAN+rVV10 can choose the wrong magnetic order, or give one to a crystal that really has none."], "values": {"formation_energy_eV_per_atom": -0.98, "energy_above_hull_meV_per_atom": 0, "cohesive_energy_eV_per_atom": 3.45, "band_gap_eV": 0.44, "gap_is_direct": false, "least_direct_gap_eV": 0.46, "density_g_per_cm3": 4.67, "volume_Å3_per_atom": 33.66, "magnetic_order": "antiferromagnetic", "kind_of_order_is_decided_in_this_method": true, "net_moment_μB_per_formula_unit": 0.0, "dimensions_of_bonding": 3, "is_polar": false, "nearest_neighbours_Å": {"Co–Se": 2.32, "Cs–Se": 3.52}, "neighbours": {"Cs1": "8 Se (2 at 3.54, 2 at 3.56 and 4 at 3.88 Å) and 4 Co (2 at 3.71 and 2 at 3.72 Å)", "Cs2": "8 Se at 3.56 to 4.23 Å, 2 Co at 3.81 and 3.94 Å and 2 Cs at 3.99 and 4.14 Å", "Cs3": "7 Se at 3.53 to 3.93 Å and 2 Co at 3.72 and 3.74 Å", "Cs4": "7 Se (4 at 3.52 to 3.59 and 3 at 4.16 to 4.45 Å) and 6 Cs at 4.14 to 4.56 Å [1 more Se at 5.25 Å]", "Co1 and Co2": "4 Se at 2.32 to 2.48 Å and 3 Co at 2.59 to 2.74 Å [CoSe₄ tetrahedron, angles 106 to 114°]", "Se1 and Se2": "3 Co at 2.44 to 2.48 Å and 6 Cs at 3.54 to 4.45 Å", "Se3 and Se4": "1 Co at 2.32 Å and 7 Cs at 3.52 to 4.16 Å"}, "lowest_mixture_of_other_formulas": [{"formula": "Cs2CoSe2", "space_group": "Ibam", "share_of_atoms": 0.658, "formation_energy_eV_per_atom": -1.017, "structure_is_from": "the Materials Project"}, {"formula": "Cs2Co3Se4", "space_group": "Ibam", "share_of_atoms": 0.237, "formation_energy_eV_per_atom": -0.745, "structure_is_by_analogy": true}, {"formula": "Cs2Se2", "space_group": "Pbam", "share_of_atoms": 0.105, "formation_energy_eV_per_atom": -1.179, "structure_is_by_analogy": true}], "energy_above_that_mixture_meV_per_atom": -11}, "structure": {"cell": {"a": 19.342, "b": 8.747, "c": 17.042, "beta": 117.47}, "sites": [["Cs", "4e", 0, 0.2315, 0.25], ["Cs", "8f", 0.0023, 0.2507, 0.4852], ["Cs", "8f", 0.237, 0.2363, 0.1111], ["Cs", "8f", 0.2406, 0.2456, 0.3616], ["Co", "8f", 0.0584, 0.1631, 0.7259], ["Co", "8f", 0.0596, 0.3726, 0.8335], ["Se", "8f", 0.0776, 0.4318, 0.7033], ["Se", "8f", 0.0798, 0.1036, 0.8759], ["Se", "8f", 0.1343, 0.0093, 0.6851], ["Se", "8f", 0.1403, 0.4743, 0.4513]], "relaxed_in": "r²SCAN+rVV10", "before_relaxation": {"source": "a calculated one from the Materials Cloud three-dimensional crystals database, as copied in the data set Massive Atomic Diversity", "space_group": "C2/c", "cell": {"a": 19.013, "b": 8.662, "c": 16.898, "beta": 117.46}, "sites": [["Cs", "4e", 0, 0.2341, 0.25], ["Cs", "8f", 0.001, 0.2525, 0.488], ["Cs", "8f", 0.2388, 0.2352, 0.1121], ["Cs", "8f", 0.2425, 0.2444, 0.3636], ["Co", "8f", 0.0532, 0.1611, 0.7235], ["Co", "8f", 0.0543, 0.3699, 0.831], ["Se", "8f", 0.0805, 0.4231, 0.7091], ["Se", "8f", 0.0819, 0.1073, 0.8728], ["Se", "8f", 0.1313, 0.0068, 0.6839], ["Se", "8f", 0.1368, 0.4764, 0.4495]]}}, "notes_on_the_results": {"notes": ["Through its 4 Se, each Co shares edges with 3 Co. That count leaves out Cs.", "The formation energy is relative to bcc Cs, ferromagnetic fcc Co (lower in r²SCAN+rVV10 than its usual form) and trigonal Se.", "The band gap is indirect, from the zone-boundary point k = (1, 0, 0) to the zone-boundary point k = (0.5, 0.5, 0). The least direct gap lies at the zone-boundary point k = (1, 0, −0.5). Here k is in the reciprocal axes of the conventional cell."]}, "run_times": {"relaxation_and_ground_state": ["The learned potential PET-OMat, first guess at the structure, which DFT may not use (38 atoms): 7 s on 4 vCPUs (AMD EPYC).", "r²SCAN+rVV10 single point, 54 runs: from 15 s (38 atoms, 24 k-points, light settings) to 5.5 min (38 atoms, 24 k-points, spin-polarised, light settings) on 16 vCPUs, summing to 83 min.", "r²SCAN+rVV10 relaxation, 9 runs (38 atoms, spin-polarised): from 91 s (24 k-points, 7 steps) to 5.3 min (24 k-points, 12 steps) on 16 vCPUs (AMD EPYC), summing to 35 min.", "r²SCAN+rVV10 single point with band energies, 2 runs (38 atoms, 30 k-points, spin-polarised): 3.3 min (bands at 54 k-points) and 4.3 min (bands at 46 k-points) on 16 vCPUs (AMD EPYC).", "Together these used 33 vCPU-hours."]}}